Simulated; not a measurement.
{"formula": "IrPt2Zn6", "space_group": "C2/m", "property": "electric field gradients and quadrupole couplings", "method": {"name": "r²SCAN", "program": "dft", "known_error": "These runs use's own PAW data, which differ from the ground state's."}, "notes": ["The gradients are for atoms at rest. Vzz is the tensor's principal value of largest size. A coupling is the size of eQVzz/h, for the isotope's tabulated quadrupole moment Q (Stone, IAEA, INDC(NDS)-0833, 2021). A site's number counts its element's sites in the structure's order.", "Spin–orbit coupling is left out, which can move the gradients at and beside Ir and Pt. In our tests it moved some heavy elements' by next to nothing, and Bi's in Bi₂Se₃ by over half.", "We haven't compared a gradient at Pt with measurement, so the known error doesn't cover it."], "caution": "Some of these results are doubtful; see the notes after them.", "structure": {"cell": {"a": 8.055, "b": 3.959, "c": 8.089, "beta": 101.63}, "sites": [["Ir", "2a", 0, 0, 0], ["Pt", "4i", 0.3221, 0, 0.7638], ["Zn", "4i", 0.0032, 0, 0.3231], ["Zn", "4i", 0.3327, 0, 0.4383], ["Zn", "4i", 0.335, 0, 0.1]], "relaxed_in": "r²SCAN", "starting_structure": "a calculated one from the Alexandria database"}, "values": {"sites": {"Ir": {"Vzz_1e21_V_per_m2": 15.6, "asymmetry": 0.26, "Vzz_axis": "at 50° to its shortest bond (to Zn)", "isotope": "191Ir", "quadrupole_coupling_size_MHz": 308, "highest_NQR_line_MHz": 156}, "Pt": {"Vzz_1e21_V_per_m2": 14.8, "asymmetry": 0.26}, "Zn1": {"Vzz_1e21_V_per_m2": -2.89, "asymmetry": 0.51, "isotope": "67Zn", "quadrupole_coupling_size_MHz": 8.53, "highest_NQR_line_MHz": 2.45}, "Zn2": {"Vzz_1e21_V_per_m2": 4.92, "asymmetry": 0.57, "isotope": "67Zn", "quadrupole_coupling_size_MHz": 14.5, "highest_NQR_line_MHz": 4.13}, "Zn3": {"Vzz_1e21_V_per_m2": 3.51, "asymmetry": 0.46, "isotope": "67Zn", "quadrupole_coupling_size_MHz": 10.4, "highest_NQR_line_MHz": 2.99}}}, "ground_state": {"method": "r²SCAN", "program": "dft", "energy_above_hull_meV_per_atom": 76, "magnetic_order": "none"}, "notes_on_the_results": {"notes": ["By Löwdin's projections in the DFT code, Ir's d orbitals hold 8.60 electrons, and dxy + dx²−y² − (dxz + dyz)/2 − dz² is −0.03, with z along the axis of Vzz. These counts move charge from anions to cations, so they compare only between sites with like neighbours, and to about 0.03 electron. A positive imbalance makes Vzz more positive, but uneven p orbitals, which aren't counted, often outweigh it.", "The gradient at Pt is what is left of large parts that cancel.", "The gradient at Ir is less sure than the known error says.", "At Pt, Zn1, Zn2 and Zn3, a coarser mesh of k-points may change the gradient by up to a quarter, or by 0.04 × 10²¹ V/m² where it is small."]}, "run_times": {"this_property": ["r²SCAN single point with electric field gradients (9 atoms, 3,072 k-points): 33 s on 16 vCPUs (Intel Xeon).", "r²SCAN single point with electric field gradients on a coarser k-mesh as a check (9 atoms, 1,536 k-points): 58 s on 4 vCPUs (Intel Xeon).", "r²SCAN single point (9 atoms, 768 k-points): 22 s on 16 vCPUs (Intel Xeon).", "Together these used 19 vCPU-minutes."]}}